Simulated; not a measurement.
{"formula": "Na3PaHf2S6", "space_group": "C2/m", "property": "electric field gradients and quadrupole couplings", "method": {"name": "r²SCAN", "program": "dft", "known_error": "In our tests on 74 crystals, none a known magnet or with a U, 83 quadrupole couplings lay typically 10% from the measured ones, but small ones can be far off, and in four salts with nearly degenerate d orbitals Fe's Mössbauer splittings were mostly 1.6 to 3 times too large."}, "notes": ["The gradients are for atoms at rest. Vzz is the tensor's principal value of largest size. A coupling is the size of eQVzz/h, for the isotope's tabulated quadrupole moment Q (Stone, IAEA, INDC(NDS)-0833, 2021). A site's number counts its element's sites in the structure's order.", "Spin–orbit coupling is left out, which can move the gradients at and beside Pa and Hf. In our tests it moved some heavy elements' by next to nothing, and Bi's in Bi₂Se₃ by over half.", "The remaining notes are on the crystal's structure and ground state.", "Few compounds of Pa have been made, so a missing competing phase is likelier than usual.", "A partly filled 5f shell has several states in r²SCAN, and a calculation can end in one that is up to 0.1 eV per atom above the lowest, with another gap and another ranking of the magnetic orders. In our tests, r²SCAN's volumes for metals with moments on uranium, plutonium or americium ran from 6% too small to 15% too large.", "The ground state's moments on protactinium are the spins alone, without the orbital moments that spin–orbit coupling brings. The real moments on protactinium, and their order, may be quite different, and in many such metals they vanish.", "DFT can miss strong correlation in the 5f bands of protactinium, so the real states at the Fermi level may be quite different.", "r²SCAN can give a metal moments that are too large, or that the real one lacks, and can choose the wrong order."], "caution": "Some of these results are doubtful; see the notes after them.", "values": {"sites": {"Na1": {"Vzz_1e21_V_per_m2": -0.55, "asymmetry": 0.12, "Vzz_axis": "at 16° to its shortest bond (to S)", "isotope": "23Na", "quadrupole_coupling_size_MHz": 1.39, "highest_NQR_line_MHz": 0.697}, "Na2": {"Vzz_1e21_V_per_m2": -0.39, "asymmetry": 0.6, "Vzz_axis": "at 40° to its shortest bond (to S)", "isotope": "23Na", "quadrupole_coupling_size_MHz": 0.971, "highest_NQR_line_MHz": 0.514}, "Pa": {"Vzz_1e21_V_per_m2": null}, "Hf": {"Vzz_1e21_V_per_m2": -2.51, "asymmetry": 0.41, "isotope": "177Hf", "quadrupole_coupling_size_MHz": 204, "highest_NQR_line_MHz": 43.1}, "S1": {"Vzz_1e21_V_per_m2": -2.96, "asymmetry": 0.15, "isotope": "33S", "quadrupole_coupling_size_MHz": 4.97, "highest_NQR_line_MHz": 2.5}, "S2": {"Vzz_1e21_V_per_m2": -2.91, "asymmetry": 0.18, "isotope": "33S", "quadrupole_coupling_size_MHz": 4.88, "highest_NQR_line_MHz": 2.45}}}, "structure": {"cell": {"a": 6.469, "b": 11.195, "c": 7.121, "beta": 107.65}, "sites": [["Na", "2a", 0, 0, 0], ["Na", "4g", 0, 0.3367, 0], ["Pa", "2d", 0, 0.5, 0.5], ["Hf", "4h", 0, 0.1694, 0.5], ["S", "4i", 0.2263, 0, 0.7257], ["S", "8j", 0.2509, 0.3261, 0.728]], "relaxed_in": "r²SCAN", "starting_structure": "a calculated one from the Alexandria database"}, "ground_state": {"method": "r²SCAN", "program": "dft", "energy_above_hull_meV_per_atom": 62, "magnetic_order": "antiferromagnetic"}, "notes_on_the_results": {"notes": ["In 10²¹ V/m², Vzz comes out as +7.44 (asymmetry 0.73) at Pa. That isn't given as a value, since the f shell may be partly filled, and this calculation can't be relied on for which of its orbitals are filled.", "At Hf, S1 and S2, a coarser mesh of k-points may change the gradient by up to a quarter, or by 0.04 × 10²¹ V/m² where it is small.", "The gradients are those of the magnetic state, whose order, uneven filling of the orbitals or slight distortion can give a site a gradient or an asymmetry that the structure's symmetry forbids. Where it makes a site's atoms differ, the largest is given. Vzz runs from −2.91 to −2.74 at S2. An NQR line leaves out the hyperfine field of that order, which would split it.", "The remaining notes are on the crystal's structure and ground state.", "In its magnetic order, a distortion shifts atoms by up to 0.04 Å, which is averaged out in the structure that is given."]}, "run_times": {"this_property": ["r²SCAN single point with electric field gradients, 2 runs (24 atoms, spin-polarised): 9.6 min (420 k-points) and 10 min (216 k-points) on 16 vCPUs (Intel Xeon)."]}}